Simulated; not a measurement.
{"material": "amorphous SiO₂/largely crystalline HfO₂ with an oxide layer of 50% La and 50% Sc", "family": "dipole layers between amorphous silica and largely crystalline hafnia", "design": {"dopant": "La", "codopant": "Sc", "share": 50}, "added_cations_1e14_per_cm2": {"La": 3.63, "Sc": 3.63}, "method": "Learned potentials made this structure. NEP89 quenched the two films, and PET-MAD relaxed them, and then, with every mass set to 25 u, melted the middle of the stack at 5000 K, held it at 3200 K for 4.5 ps, cooled it to 1400 K in 9 ps and then to 100 K, and relaxed it. r²SCAN at 500 eV (PAW, Γ point, dipole correction) then relaxed it for up to 12 steps, towards 0.12 eV/Å. Atoms tagged 0 stayed where the potentials put them, and those tagged 2 moved as one body. The undoped stacks' and crystalline oxides' values were calculated beforehand in the DFT code, with the same PAW files. A threshold shift is the vacuum step of a blank, which is the same stack with a layer of HfO₂, less this stack's.", "check_against_measurements": "This method missed its check: for six elements, differences between mean shifts were 0.32 V off, where 0.25 was allowed and predicting no change gives 0.44. That supports a large change's direction, and not its size. The other quantities are unchecked. Measured with Sc alone, in other stacks: −0.05 V for a whole film of its oxide, with fixed charge taken out (Adachi et al., ECS Transactions 11(4), 157, 2007).", "limits": "There is no silicon channel, gate metal or fixed charge, and the layer was put at the interface by hand. The potentials have no explicit long-range electrostatics. PET-MAD's energies favour large dipoles more than r²SCAN's do, so it probably exaggerates differences between layers. The slab's free faces can set its gap. The melt's height is fixed by an assumed volume for each oxide, which the added thickness mostly repeats.", "note": "This is one small glass. Its step scatters from glass to glass by 0.6 to 1.2 V, depending on the layer, so only the mean of many is a prediction. A state's shares are as the DFT code divides it among the atoms, and another division would give other shares.", "zero_of_the_shifts": "The blank only adds HfO₂ to HfO₂, which should shift nothing, yet its vacuum step lies 0.26 ± 0.05 V from that of the stack with no layer, for an unknown cause. So the zero of these shifts is unsure by about that much, and those from the blank were mostly more negative than the measured ones.", "threshold_shift_of_all_cells_V": {"mean": -0.437, "standard_error": 0.065, "cells": 128, "mean_from_the_stack_with_no_layer": -0.172}, "r2SCAN": {"vacuum_step_hafnia_less_silica_eV": 0.262, "slab_gap_eV": 3.874, "highest_filled_state_shares": {"O": 0.95, "Si": 0.0, "Hf": 0.04, "Sc": 0.0, "La": 0.0}, "lowest_empty_state_shares": {"O": 0.63, "Si": 0.22, "Hf": 0.0, "Sc": 0.1, "La": 0.05}, "threshold_shift_V": -1.316, "largest_force_left_eV_per_angstrom": 0.147, "dopants": {"La": {"effective_coordination_number": 5.46, "oxygen_bond_angstrom": 2.416, "share_of_its_oxygens_on_Si": 0.42, "share_of_its_oxygens_on_Hf": 0.42}, "Sc": {"effective_coordination_number": 4.57, "oxygen_bond_angstrom": 2.04, "share_of_its_oxygens_on_Si": 0.5, "share_of_its_oxygens_on_Hf": 0.5}}, "Si_O_Si_bridges": 42, "oxygens_on_one_Si": 12, "O_O_bonds": 0}, "structure_from_the_learned_potentials": {"cell_angstrom": [10.5, 10.5, 29.0], "elements": "O Si O O O Si Si Si Si O O Si O O Si O O Si O O O Si O O O O O Si Si Si O O O O O Si O Si O Si O O O Si Si O O O Si Si O O Si O Si O O O O O O Si O O Si O O O O O O Si Hf O O Hf O Hf O Hf O O Hf O Hf O O O O O Hf Hf Hf O O Hf O O O Hf O Hf O Hf O O O O Hf Hf Hf Hf O Hf O O O Hf O O O O O Hf O Hf O O O O Hf O O O O Hf O O O O O Hf O O O O O O O Sc Sc O La O La O Sc O O La Sc La O O", "tags": "00010110100001111010110111100011010001011100000110011110100001100101011122221121112222111111222122112222111122111222211221212211111221112122221111111111111111111111", "positions_angstrom": [[9.705, 2.914, 5.346], [5.353, 4.503, 6.757], [2.316, 9.972, 5.871], [5.834, 3.924, 10.806], [0.91, 6.389, 7.687], [7.07, 2.49, 13.636], [5.04, 9.461, 11.67], [0.956, 6.766, 6.088], [10.481, 4.832, 10.405], [6.154, 0.969, 7.953], [7.594, 1.298, 5.784], [10.492, 2.656, 8.497], [0.578, 3.699, 7.401], [8.158, 8.232, 10.415], [5.138, 2.51, 11.327], [9.459, 6.026, 9.982], [2.367, 10.064, 10.047], [9.18, 1.547, 6.123], [3.883, 2.74, 12.28], [6.654, 5.392, 6.378], [10.496, 0.407, 13.418], [2.31, 8.689, 10.86], [1.204, 1.643, 8.874], [10.448, 10.484, 10.58], [8.094, 6.774, 12.796], [4.537, 10.449, 12.794], [8.875, 9.365, 15.1], [7.882, 5.614, 7.383], [3.874, 9.891, 6.408], [2.011, 6.292, 8.872], [0.032, 4.686, 12.003], [6.667, 6.18, 10.149], [5.508, 2.968, 6.24], [1.135, 6.328, 13.921], [10.183, 0.298, 5.773], [0.75, 9.684, 6.336], [4.953, 0.424, 5.705], [8.089, 6.856, 9.639], [9.308, 1.839, 7.721], [0.706, 5.711, 15.385], [1.763, 7.463, 10.005], [0.151, 4.172, 14.911], [0.666, 5.363, 5.264], [6.073, 1.426, 6.387], [3.725, 6.947, 6.57], [9.153, 5.271, 6.539], [5.13, 4.514, 8.378], [1.529, 5.016, 9.78], [9.312, 0.364, 14.656], [10.303, 4.247, 6.08], [4.221, 5.457, 6.112], [9.969, 3.412, 9.806], [1.015, 0.098, 9.315], [9.043, 9.209, 12.457], [6.289, 4.72, 9.508], [3.804, 10.355, 7.972], [8.102, 1.308, 14.092], [2.442, 7.147, 5.634], [4.506, 8.368, 6.333], [0.769, 9.697, 7.97], [0.193, 8.203, 5.871], [7.894, 8.19, 12.02], [6.316, 8.558, 12.235], [7.91, 7.113, 8.034], [4.909, 0.551, 8.922], [3.743, 8.325, 11.545], [7.689, 4.542, 8.604], [4.644, 1.821, 9.906], [3.37, 6.848, 8.166], [5.305, 9.924, 10.114], [7.796, 3.977, 13.461], [10.446, 9.916, 12.133], [1.016, 6.707, 23.297], [1.008, 2.704, 21.729], [1.016, 5.23, 21.913], [4.514, 1.453, 23.309], [9.986, 1.033, 15.97], [2.808, 10.315, 18.256], [2.766, 5.556, 23.729], [1.11, 2.489, 19.608], [4.216, 3.829, 17.974], [5.872, 2.724, 14.693], [6.263, 4.116, 22.203], [6.266, 0.304, 23.736], [1.012, 1.45, 23.309], [8.012, 10.483, 21.915], [9.818, 3.864, 20.115], [2.66, 3.891, 20.01], [2.701, 9.096, 20.045], [6.252, 6.63, 19.57], [8.071, 7.884, 16.221], [4.526, 2.506, 19.51], [8.014, 6.706, 23.3], [4.51, 7.953, 21.722], [1.014, 10.485, 21.908], [9.74, 5.154, 18.558], [2.763, 2.746, 23.684], [8.009, 2.706, 21.724], [4.315, 7.567, 14.49], [9.856, 10.48, 18.285], [6.266, 7.996, 23.677], [8.013, 1.454, 23.308], [4.515, 10.481, 21.92], [2.764, 4.114, 22.208], [8.249, 3.77, 18.046], [2.829, 1.319, 19.739], [1.009, 9.172, 18.092], [3.628, 5.626, 12.83], [6.264, 9.368, 22.205], [9.763, 9.37, 22.194], [6.276, 10.362, 18.333], [2.667, 5.215, 18.187], [7.994, 0.96, 18.072], [4.514, 6.7, 23.304], [2.758, 7.999, 23.674], [9.756, 2.75, 23.685], [8.01, 7.956, 21.714], [0.978, 7.787, 19.609], [2.754, 6.548, 19.776], [9.765, 5.561, 23.727], [4.513, 5.23, 21.914], [8.254, 6.48, 17.875], [9.764, 8.001, 23.664], [4.48, 7.592, 19.653], [4.51, 2.702, 21.724], [2.762, 9.367, 22.2], [4.235, 6.56, 17.682], [0.87, 3.776, 17.953], [1.17, 1.208, 17.868], [6.448, 9.161, 20.006], [8.031, 7.724, 19.613], [9.765, 0.306, 23.725], [6.264, 5.554, 23.728], [9.778, 9.174, 20.036], [4.519, 9.063, 18.329], [7.972, 2.453, 19.572], [2.759, 0.304, 23.728], [6.682, 6.516, 15.622], [8.013, 5.233, 21.912], [1.016, 7.955, 21.711], [6.261, 2.747, 23.678], [9.762, 4.118, 22.208], [6.256, 3.806, 19.971], [9.689, 6.583, 20.018], [2.09, 5.438, 16.151], [1.284, 8.89, 12.153], [9.851, 1.367, 19.736], [6.342, 9.138, 16.468], [6.216, 1.332, 19.802], [0.83, 2.509, 16.231], [9.311, 5.241, 13.561], [8.397, 8.952, 17.959], [5.823, 5.896, 13.583], [9.732, 6.415, 15.592], [6.255, 5.054, 17.739], [6.429, 1.958, 12.191], [2.808, 7.292, 13.376], [3.268, 9.804, 16.236], [4.631, 1.069, 17.841], [2.166, 3.881, 13.198], [4.557, 8.215, 16.373], [4.226, 1.019, 14.883], [0.85, 6.343, 18.159], [2.35, 2.348, 15.001]]}, "structure_after_r2SCAN": {"cell_angstrom": [10.5, 10.5, 29.0], "elements": "O Si O O O Si Si Si Si O O Si O O Si O O Si O O O Si O O O O O Si Si Si O O O O O Si O Si O Si O O O Si Si O O O Si Si O O Si O Si O O O O O O Si O O Si O O O O O O Si Hf O O Hf O Hf O Hf O O Hf O Hf O O O O O Hf Hf Hf O O Hf O O O Hf O Hf O Hf O O O O Hf Hf Hf Hf O Hf O O O Hf O O O O O Hf O Hf O O O O Hf O O O O Hf O O O O O Hf O O O O O O O Sc Sc O La O La O Sc O O La Sc La O O", "tags": "00010110100001111010110111100011010001011100000110011110100001100101011122221121112222111111222122112222111122111222211221212211111221112122221111111111111111111111", "positions_angstrom": [[9.705, 2.914, 5.346], [5.353, 4.503, 6.757], [2.316, 9.972, 5.871], [5.845, 3.971, 10.793], [0.91, 6.389, 7.687], [7.333, 2.848, 13.479], [4.996, 9.485, 11.625], [0.956, 6.766, 6.088], [10.496, 4.843, 10.336], [6.154, 0.969, 7.953], [7.594, 1.298, 5.784], [10.492, 2.656, 8.497], [0.578, 3.699, 7.401], [8.239, 8.327, 10.311], [5.269, 2.515, 11.329], [9.5, 6.058, 9.93], [2.301, 10.044, 10.063], [9.18, 1.547, 6.123], [4.027, 2.742, 12.296], [6.654, 5.392, 6.378], [10.531, 0.784, 13.119], [2.172, 8.7, 10.943], [1.204, 1.643, 8.874], [10.315, 10.619, 10.411], [8.302, 7.059, 12.671], [4.716, 10.628, 12.658], [9.266, 9.71, 14.85], [7.882, 5.614, 7.383], [3.874, 9.891, 6.408], [2.011, 6.292, 8.872], [0.119, 4.71, 11.909], [6.716, 6.212, 10.151], [5.508, 2.968, 6.24], [1.144, 6.543, 13.484], [10.183, 0.298, 5.773], [0.75, 9.684, 6.336], [4.953, 0.424, 5.705], [8.131, 6.904, 9.634], [9.308, 1.839, 7.721], [0.967, 6.145, 15.086], [1.788, 7.424, 10.052], [0.44, 4.569, 14.836], [0.666, 5.363, 5.264], [6.073, 1.426, 6.387], [3.725, 6.947, 6.57], [9.153, 5.271, 6.539], [5.13, 4.514, 8.378], [1.558, 4.973, 9.719], [9.552, 0.749, 14.494], [10.303, 4.247, 6.08], [4.221, 5.457, 6.112], [9.943, 3.428, 9.776], [0.997, 0.108, 9.292], [8.795, 9.669, 12.298], [6.302, 4.758, 9.503], [3.804, 10.355, 7.972], [8.259, 1.685, 14.14], [2.442, 7.147, 5.634], [4.506, 8.368, 6.333], [0.769, 9.697, 7.97], [0.193, 8.203, 5.871], [7.892, 8.418, 11.897], [6.281, 8.546, 12.068], [7.91, 7.113, 8.034], [4.909, 0.551, 8.922], [3.604, 8.461, 11.702], [7.689, 4.542, 8.604], [4.734, 1.817, 9.927], [3.37, 6.848, 8.166], [5.24, 9.863, 10.042], [8.137, 4.24, 13.162], [10.299, 10.154, 11.981], [1.448, 7.275, 22.958], [1.439, 3.272, 21.39], [1.448, 5.798, 21.574], [4.946, 2.021, 22.971], [10.337, 1.382, 15.755], [3.212, 10.83, 17.957], [3.197, 6.124, 23.391], [1.526, 3.032, 19.297], [4.61, 4.344, 17.622], [6.121, 3.363, 14.424], [6.695, 4.684, 21.864], [6.698, 0.872, 23.397], [1.444, 2.017, 22.97], [8.444, 11.051, 21.576], [10.276, 4.418, 19.771], [3.085, 4.448, 19.664], [3.12, 9.635, 19.708], [6.655, 7.18, 19.287], [8.413, 8.292, 15.966], [4.937, 3.031, 19.168], [8.446, 7.273, 22.961], [4.942, 8.521, 21.383], [1.446, 11.053, 21.569], [10.163, 5.694, 18.224], [3.194, 3.314, 23.345], [8.441, 3.274, 21.385], [4.759, 7.742, 14.357], [10.25, 10.984, 17.98], [6.698, 8.564, 23.338], [8.445, 2.022, 22.969], [4.947, 11.049, 21.582], [3.196, 4.682, 21.869], [8.705, 4.273, 17.715], [3.258, 1.862, 19.42], [1.418, 9.681, 17.766], [3.846, 5.71, 12.86], [6.695, 9.936, 21.866], [10.195, 9.938, 21.855], [6.689, 10.876, 17.997], [3.088, 5.752, 17.901], [8.399, 1.478, 17.751], [4.946, 7.268, 22.966], [3.189, 8.566, 23.336], [10.188, 3.318, 23.347], [8.441, 8.524, 21.376], [1.392, 8.31, 19.282], [3.161, 7.073, 19.478], [10.197, 6.129, 23.388], [4.945, 5.797, 21.575], [8.638, 6.986, 17.632], [10.196, 8.569, 23.326], [4.89, 8.127, 19.347], [4.942, 3.27, 21.386], [3.194, 9.935, 21.861], [4.634, 7.067, 17.404], [1.337, 4.316, 17.602], [1.567, 1.709, 17.606], [6.871, 9.713, 19.679], [8.443, 8.264, 19.314], [10.197, 0.874, 23.386], [6.696, 6.122, 23.389], [10.195, 9.715, 19.706], [4.935, 9.59, 18.016], [8.391, 2.971, 19.239], [3.191, 0.872, 23.39], [7.145, 6.806, 15.378], [8.445, 5.801, 21.573], [1.448, 8.523, 21.372], [6.693, 3.315, 23.34], [10.194, 4.686, 21.87], [6.677, 4.331, 19.628], [10.134, 7.128, 19.68], [2.488, 6.252, 15.62], [0.998, 9.01, 12.045], [10.256, 1.916, 19.403], [6.723, 9.56, 16.136], [6.613, 1.859, 19.44], [1.113, 2.938, 16.023], [9.564, 5.609, 13.386], [8.766, 9.471, 17.65], [6.098, 5.944, 13.517], [10.059, 6.866, 15.425], [6.669, 5.56, 17.496], [6.627, 2.09, 12.165], [3.079, 7.295, 13.623], [3.62, 10.25, 15.923], [5.023, 1.572, 17.474], [2.284, 4.07, 12.917], [4.928, 8.693, 16.096], [4.512, 1.481, 14.622], [1.295, 6.856, 17.818], [2.604, 2.756, 14.794]]}, "run_times": ["melt and quench of 2 cells with the learned potential PET-MAD, 64 runs (164 atoms): 2,180 to 5,998 s each on 4 vCPUs (AMD EPYC, Intel Xeon).", "r²SCAN relaxation, 128 runs (164 atoms): 141 to 934 s each on 16 vCPUs (AMD EPYC, Intel Xeon).", "HSE06 single point, 4 runs (164 atoms): 595 to 769 s each on 16 vCPUs (AMD EPYC, Intel Xeon)."]}